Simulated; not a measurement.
{"formula": "InNF", "space_group": "C2/m", "property": "large polarons", "method": {"name": "r²SCAN+rVV10, by Fröhlich's model and Feynman's solution of it, from the band masses, the Born charges and the vibrations at Γ, with the response to a field in r²SCAN", "program": "dft", "known_error": "In our tests on six simple semiconductors and halides, the electrons' coupling lay within 20% of the value that follows from measurements in five (listed by Devreese, arXiv:cond-mat/0004497) and was half of it in CuCl (whose measured phonon we took from memory), and holes, edges of d or f bands and compounds of Pb, Bi or Po weren't tested."}, "notes": ["The remaining notes are on the crystal's structure and ground state.", "The gap in r²SCAN+rVV10 is typically 20 to 30% too narrow, by our tests."], "caution": "Some of these results are doubtful; see the notes after them.", "structure": {"cell": {"a": 5.282, "b": 4.841, "c": 9.997, "beta": 102.45}, "sites": [["In", "4i", 0.1299, 0, 0.3362], ["N", "4g", 0, 0.3869, 0], ["F", "4i", 0.2563, 0, 0.5692]], "relaxed_in": "r²SCAN+rVV10", "starting_structure": "a calculated one from the Alexandria database"}, "values": {"electron_frohlich_coupling": null, "electron_polaron_binding_meV": null, "electron_polaron_mass_m_e": null, "hole_frohlich_coupling": null, "hole_polaron_binding_meV": null, "hole_polaron_mass_m_e": null, "mean_longitudinal_polar_phonon_meV": null}, "ground_state": {"method": "r²SCAN+rVV10", "program": "dft", "energy_above_hull_meV_per_atom": 143, "magnetic_order": "none"}, "notes_on_the_results": {"notes": ["A vibration at Γ is imaginary, at 37i cm⁻¹, so the crystal would distort. That vibration's kinetic energy is 86% F and 14% In. The model can't be solved with that vibration. ε∞, which doesn't depend on the vibrations, is 3.99."]}, "run_times": {"this_property": ["r²SCAN+rVV10 finite-difference Γ-point phonons with their ground state (6 atoms, 120 k-points): 15 s on 16 vCPUs (AMD EPYC).", "r²SCAN DFPT permittivity and Born charges with their ground state (6 atoms, 120 k-points, further k-points of its own for the field's response): 12 s on 16 vCPUs (AMD EPYC).", "r²SCAN+rVV10 single point with band energies (6 atoms, 98 k-points, bands at 189 k-points): 7 s on 16 vCPUs (Intel Xeon).", "r²SCAN+rVV10 single point with band energies (6 atoms, 98 k-points, bands at 105 k-points): 10 s on 4 vCPUs (Intel Xeon).", "Together these used 9.7 vCPU-minutes."]}}